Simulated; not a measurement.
{"formula": "LaAmCl4", "space_group": "C2/c", "property": "altermagnetism and spin splitting", "method": {"name": "r²SCAN+rVV10", "program": "dft", "known_error": "Its classing of a given order agreed with a second analysis for all 137 antiferromagnets in our tests, so it is as sure as the calculated order and structure."}, "notes": ["In the calculated order, spins are opposed in half of the Am–Am pairs at 4.78 Å and in all at 4.84 Å. The real crystal's pattern can be another.", "The values leave out spin–orbit coupling.", "The remaining notes are on the crystal's structure and ground state.", "Nearly all the compounds of Am from which the hull is built are copies of like elements' compounds, so a missing competing phase is likelier than usual.", "In our tests against measurement, r²SCAN bound trivalent americium too weakly, by about 0.8 eV for each Am atom, and tetravalent by 0.4. So it can make americium divalent where it really isn't.", "r²SCAN puts the filled 5f levels of americium too high and the empty ones too low, so the real gap may be much wider than r²SCAN's, as it was by 1.5 to 2 eV in our tests of three dioxides.", "The ground state's two gaps alone don't show whether spin–orbit coupling has inverted the bands.", "r²SCAN+rVV10 can choose the wrong magnetic order, or give one to a crystal that really has none."], "values": {"is_altermagnet": false, "largest_spin_moment_within_a_sphere_μB": 6.59}, "structure": {"cell": {"a": 9.118, "b": 12.737, "c": 6.856, "beta": 126.1}, "sites": [["La", "4e", 0, 0.0065, 0.25], ["Am", "4e", 0, 0.6339, 0.25], ["Cl", "8f", 0.1208, 0.1806, 0.0773], ["Cl", "8f", 0.1899, 0.4402, 0.2524]], "relaxed_in": "r²SCAN+rVV10", "starting_structure": "a guess, made by putting other elements into another crystal's structure, with its cell estimated from like compounds, by learned potentials and a fit to DFT's volumes"}, "ground_state": {"method": "r²SCAN+rVV10", "program": "dft", "energy_above_hull_meV_per_atom": 18, "magnetic_order": "antiferromagnetic"}, "notes_on_the_results": {"notes": ["It isn't an altermagnet, since a translation takes one spin's atoms to the other's, which makes the two spins' bands the same at every k-point. None of the orders that were searched is one."]}}